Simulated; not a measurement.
{"formula": "CsTaCl2F4", "space_group": "P4_2/mcm", "property": "band gap", "method": {"name": "HSE06, without phonons or spin–orbit coupling, but for the values that name the coupling", "program": "dft", "known_error": "We have no test on such crystals, and in our tests on other compounds of early transition metals HSE06 was usually wider than the measured gap, mostly an edge of absorption, by 0.4 to 1.0 eV."}, "notes": ["The change that spin–orbit coupling makes to the gap is from HSE06 made self-consistent with it."], "values": {"band_gap_eV": 5.75, "gap_type": "indirect", "valence_top_at": "Z", "conduction_bottom_at": "X", "least_direct_gap_eV": 5.79, "least_direct_gap_at": "M", "band_gap_with_spin_orbit_eV": 5.64, "least_direct_gap_with_spin_orbit_eV": 5.7}, "structure": {"cell": {"a": 5.847, "c": 11.959}, "sites": [["Cs", "2b", 0, 0, 0.25], ["Ta", "2c", 0.5, 0.5, 0], ["Cl", "4i", 0.2136, 0.2136, 0], ["F", "8o", 0.3381, 0.3381, 0.3871]], "relaxed_in": "r²SCAN", "starting_structure": "a calculated one, made by putting other elements into a structure from the Materials Project or the Crystallography Open Database and relaxing it with the learned potential PET-OMat"}, "ground_state": {"method": "r²SCAN", "program": "dft", "energy_above_hull_meV_per_atom": 26, "band_gap_eV": 4.73, "band_gap_with_spin_orbit_eV": 4.62, "magnetic_order": "none"}, "run_times": {"this_property": ["HSE06 single point with band energies, 2 runs (16 atoms): 5 s (8 k-points, bands at 1 k-point) and 20 s (16 k-points, bands at 3 k-points) on 16 vCPUs.", "HSE06+SOC single point with band energies (16 atoms, 8 k-points, bands at 1 k-point): 71 s on 16 vCPUs (Intel Xeon).", "Together these used 26 vCPU-minutes."]}}